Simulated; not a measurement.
{"formula": "NiSnBr6", "space_group": "P-31c", "property": "Mössbauer parameters", "of": {"nucleus": "119Sn"}, "method": {"name": "r²SCAN+rVV10", "program": "dft", "known_error": "In our tests its isomer shifts missed 27 measured ones by 0.12 mm/s on average, and its splittings were typically a quarter off, and too large for tin(II)."}, "notes": ["The parameters are for atoms at rest. Velocities are for the γ ray of 23.87 keV. They are calculated without the U, on the structure and in the magnetic order that r²SCAN+U+rVV10 gave. The splitting has the sign of eQVzz, for the excited level's tabulated quadrupole moment Q of −132 mb (Stone, IAEA, INDC(NDS)-0833, 2021).", "The hyperfine field rests on the calculated magnetic order, leaves out its orbital and dipolar parts, and isn't given as a value. At Sb in Pd₂MnSb it was 15% too large (Phys. Rev. C 13, OSTI 7362589).", "The isomer shift is against CaSnO₃ or SnO₂, from the density at the nucleus by a straight line that is fitted to the measured shifts of 27 sites. How well it ranks similar crystals hasn't been tested.", "Spin–orbit coupling is left out, which can move the gradients at and beside Sn. In our tests it moved some heavy elements' by next to nothing, and Bi's in Bi₂Se₃ by over half.", "The gradients are those of the magnetic state, whose order, uneven filling of the orbitals or slight distortion can give a site a gradient or an asymmetry that the structure's symmetry forbids.", "The remaining notes are on the crystal's structure and ground state.", "In our tests on five chlorides and bromides, the gap in r²SCAN with a U was up to 1.5 eV too narrow.", "With spin–orbit coupling a gap in r²SCAN+U+rVV10 is usually too narrow, so it needn't be nearer the real one than the gap without.", "r²SCAN+U+rVV10 can choose the wrong magnetic order, or give one to a crystal that really has none."], "structure": {"cell": {"a": 6.502, "c": 12.394}, "sites": [["Ni", "2a", 0, 0, 0.25], ["Sn", "2c", "1/3", "2/3", 0.25], ["Br", "12i", 0.0118, 0.3261, 0.1296]], "relaxed_in": "r²SCAN+U+rVV10 (U = 2.4 eV on Ni)", "starting_structure": "a calculated one, made by putting other elements into a structure from the Materials Project or the Crystallography Open Database and relaxing it with the learned potential PET-OMat"}, "values": {"sites": {"Sn": {"isomer_shift_mm_per_s": 1.12, "quadrupole_splitting_mm_per_s": -0.05, "Vzz_1e21_V_per_m2": 0.61, "asymmetry": 0, "Vzz_axis": "along c", "contact_hyperfine_field_T": null}}}, "ground_state": {"method": "r²SCAN+U+rVV10", "program": "dft", "energy_above_hull_meV_per_atom": 0, "magnetic_order": "antiferromagnetic"}, "notes_on_the_results": {"notes": ["At Sn the calculation gives a contact hyperfine field of size 8.1 T.", "By Löwdin's projections, Sn's valence shell holds 1.19 s and 1.90 p electrons, of which the p orbital along the axis of Vzz holds 0.62 electrons, and the two across it 0.64 each on average. These counts move charge from anions to cations, so they compare only between sites with like neighbours, and to about 0.03 electron. In our tests an imbalance of under 0.2 electron followed the gradient poorly. In a few test crystals an s electron was worth about +3.6 mm/s of shift, and a p electron −0.4."]}, "run_times": {"this_property": ["r²SCAN+rVV10 single point (16 atoms, 32 k-points, spin-polarised): 21 s on 4 vCPUs (Intel Xeon).", "r²SCAN+rVV10 single point (16 atoms, 108 k-points, spin-polarised): 18 s on 16 vCPUs (Intel Xeon).", "r²SCAN+rVV10 single point with electric field gradients (16 atoms, 108 k-points, spin-polarised): 59 s on 16 vCPUs (Intel Xeon).", "r²SCAN+rVV10 single point (16 atoms, 108 k-points, spin-polarised): 35 s on 16 vCPUs (Intel Xeon).", "Together these used 31 vCPU-minutes."]}}